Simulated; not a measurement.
{"formula": "Sr4InN", "space_group": "Cmcm", "property": "electric field gradients and quadrupole couplings", "method": {"name": "r²SCAN+rVV10", "program": "dft", "known_error": "In our tests on 74 crystals, none a known magnet or with a U, 83 quadrupole couplings lay typically 10% from the measured ones, but small ones can be far off, and in four salts with nearly degenerate d orbitals Fe's Mössbauer splittings were mostly 1.6 to 3 times too large."}, "notes": ["The gradients are for atoms at rest. Vzz is the tensor's principal value of largest size. A coupling is the size of eQVzz/h, for the isotope's tabulated quadrupole moment Q (Stone, IAEA, INDC(NDS)-0833, 2021). A site's number counts its element's sites in the structure's order.", "Spin–orbit coupling is left out, which can move the gradients at and beside In. In our tests it moved some heavy elements' by next to nothing, and Bi's in Bi₂Se₃ by over half.", "The gradients are those of the magnetic state, whose order, uneven filling of the orbitals or slight distortion can give a site a gradient or an asymmetry that the structure's symmetry forbids. Where it makes a site's atoms differ, the largest is given. An NQR line leaves out the hyperfine field of that order, which would split it.", "The remaining notes are on the crystal's structure and ground state.", "r²SCAN+rVV10 can give a metal moments that are too large, or that the real one lacks, and can choose the wrong order."], "caution": "Some of these results are doubtful; see the notes after them.", "values": {"sites": {"Sr1": {"Vzz_1e21_V_per_m2": -16.9, "asymmetry": 0.1, "isotope": "87Sr", "quadrupole_coupling_size_MHz": 125, "highest_NQR_line_MHz": 20.8}, "Sr2": {"Vzz_1e21_V_per_m2": -14.7, "asymmetry": 0.33, "isotope": "87Sr", "quadrupole_coupling_size_MHz": 108, "highest_NQR_line_MHz": 17.9}, "Sr3": {"Vzz_1e21_V_per_m2": -8.49, "asymmetry": 0.28, "isotope": "87Sr", "quadrupole_coupling_size_MHz": 62.6, "highest_NQR_line_MHz": 10.4}, "In": {"Vzz_1e21_V_per_m2": 5.46, "asymmetry": 0.77, "Vzz_axis": "along b (towards a neighbouring Sr)", "isotope": "115In", "quadrupole_coupling_size_MHz": 102, "highest_NQR_line_MHz": 16.1}, "N": {"Vzz_1e21_V_per_m2": 0.96, "asymmetry": 0.88, "isotope": "14N", "quadrupole_coupling_size_MHz": 0.473, "highest_NQR_line_MHz": 0.458}}}, "structure": {"cell": {"a": 5.331, "b": 19.618, "c": 7.498}, "sites": [["Sr", "4a", 0, 0, 0], ["Sr", "4c", 0, 0.416, 0.25], ["Sr", "8f", 0, 0.1789, 0.5069], ["In", "4c", 0, 0.6086, 0.25], ["N", "4c", 0, 0.9054, 0.25]], "relaxed_in": "r²SCAN+rVV10", "starting_structure": "a calculated one from the Alexandria database"}, "ground_state": {"method": "r²SCAN+rVV10", "program": "dft", "energy_above_hull_meV_per_atom": 24, "magnetic_order": "ferromagnetic", "kind_of_order_is_decided_in_this_method": false}, "notes_on_the_results": {"notes": ["By Löwdin's projections, In's p orbital along the axis of Vzz holds 0.85 electrons, and the two across it 0.87 each on average. These counts move charge from anions to cations, so they compare only between sites with like neighbours, and to about 0.03 electron. In our tests an imbalance of under 0.2 electron followed the gradient poorly.", "At Sr1, Sr2, Sr3 and N, a coarser mesh of k-points may change the gradient by up to a quarter, or by 0.04 × 10²¹ V/m² where it is small.", "Where the asymmetry is near 1, Vzz's sign and axis say little."]}, "run_times": {"this_property": ["r²SCAN+rVV10 single point with electric field gradients, 2 runs (12 atoms, spin-polarised): 85 s (240 k-points) and 9.1 min (480 k-points) on 16 vCPUs (AMD EPYC).", "r²SCAN+rVV10 single point (12 atoms, 240 k-points, spin-polarised): 79 s on 16 vCPUs (AMD EPYC).", "Together these used 3.1 vCPU-hours."]}}